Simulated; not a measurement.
{"formula": "Ba3Sc2O6", "space_group": "I4/mmm", "property": "shifts of the vibrations at Γ with pressure", "method": {"name": "harmonic modes at Γ, from force constants by perturbation theory in r²SCAN, in cells with 2% less and more volume, with the shape and atoms relaxed", "program": "The DFT code, with our own scripts for the modes and their slopes", "known_error": "In our tests on 14 insulators without moments, half of 62 measured slopes, all under 10 cm⁻¹ per GPa, were met within 0.4, and nine in ten within 1.1."}, "notes": ["A Grüneisen parameter is −d ln ν/d ln V, and a slope is that times the frequency over the bulk modulus, both at zero pressure and 0 K.", "In our tests, two codes' Grüneisen parameters differed by up to 0.15 for lines above 170 cm⁻¹, and mostly by up to 0.4 for those from 90 to 150, and none under 90 was compared. For a line near 90 cm⁻¹ that pressure softens fast, they were −5.9 and −4.4.", "Polar modes are taken at their transverse frequencies.", "The remaining notes are on the crystal's structure and ground state.", "The gap in r²SCAN is typically 20 to 30% too narrow, by our tests."], "values": {"highest_mode_slope_cm-1_per_GPa": 3.2, "highest_mode_gruneisen_parameter": 0.52, "least_gruneisen_parameter_of_modes_from_50_cm-1": 0.35, "modes": [{"frequency_cm-1": 68, "symmetry": "Eg", "allowed_in": "Raman", "gruneisen_parameter": 1.3, "slope_cm-1_per_GPa": 0.9, "kinetic_energy_and_motion": "Ba 82%"}, {"frequency_cm-1": 87, "symmetry": "Eu", "allowed_in": "infrared", "gruneisen_parameter": 2.1, "slope_cm-1_per_GPa": 1.8, "kinetic_energy_and_motion": "Ba 97%"}, {"frequency_cm-1": 131, "symmetry": "A1g", "allowed_in": "Raman", "gruneisen_parameter": 2.6, "slope_cm-1_per_GPa": 3.4, "kinetic_energy_and_motion": "Ba 94%"}, {"frequency_cm-1": 136, "symmetry": "A2u", "allowed_in": "infrared", "gruneisen_parameter": 2.4, "slope_cm-1_per_GPa": 3.2, "kinetic_energy_and_motion": "Ba 64%, O 25%"}, {"frequency_cm-1": 140, "symmetry": "Eg", "allowed_in": "Raman", "gruneisen_parameter": 2.5, "slope_cm-1_per_GPa": 3.4, "kinetic_energy_and_motion": "O 57%, Sc 28%, Ba 15%"}, {"frequency_cm-1": 148, "symmetry": "Eu", "allowed_in": "infrared", "gruneisen_parameter": 2.2, "slope_cm-1_per_GPa": 3.2, "kinetic_energy_and_motion": "O 56%, Ba 28%, Sc 17%"}, {"frequency_cm-1": 159, "symmetry": "A2u", "allowed_in": "infrared", "gruneisen_parameter": 2.7, "slope_cm-1_per_GPa": 4.3, "kinetic_energy_and_motion": "Ba 64%, O 21%"}, {"frequency_cm-1": 196, "symmetry": "B2u", "allowed_in": "neither Raman nor infrared", "gruneisen_parameter": 1.63, "slope_cm-1_per_GPa": 3.1, "kinetic_energy_and_motion": "O 100%"}, {"frequency_cm-1": 196, "symmetry": "A1g", "allowed_in": "Raman", "gruneisen_parameter": 1.32, "slope_cm-1_per_GPa": 2.5, "kinetic_energy_and_motion": "Sc 62%, O 32%"}, {"frequency_cm-1": 215, "symmetry": "Eu", "allowed_in": "infrared", "gruneisen_parameter": 0.91, "slope_cm-1_per_GPa": 1.9, "kinetic_energy_and_motion": "O 80%"}, {"frequency_cm-1": 229, "symmetry": "Eg", "allowed_in": "Raman", "gruneisen_parameter": 0.57, "slope_cm-1_per_GPa": 1.3, "kinetic_energy_and_motion": "O 85%"}, {"frequency_cm-1": 242, "symmetry": "B1g", "allowed_in": "Raman", "gruneisen_parameter": 1.44, "slope_cm-1_per_GPa": 3.4, "kinetic_energy_and_motion": "O 100%"}, {"frequency_cm-1": 297, "symmetry": "Eu", "allowed_in": "infrared", "gruneisen_parameter": 1.51, "slope_cm-1_per_GPa": 4.4, "kinetic_energy_and_motion": "O 51%, Sc 49%"}, {"frequency_cm-1": 304, "symmetry": "Eg", "allowed_in": "Raman", "gruneisen_parameter": 1.7, "slope_cm-1_per_GPa": 5.1, "kinetic_energy_and_motion": "O 55%, Sc 44%; stretches Sc–O"}, {"frequency_cm-1": 395, "symmetry": "A2u", "allowed_in": "infrared", "gruneisen_parameter": 0.35, "slope_cm-1_per_GPa": 1.4, "kinetic_energy_and_motion": "O 55%, Sc 43%"}, {"frequency_cm-1": 424, "symmetry": "A1g", "allowed_in": "Raman", "gruneisen_parameter": 0.65, "slope_cm-1_per_GPa": 2.7, "kinetic_energy_and_motion": "O 92%"}, {"frequency_cm-1": 449, "symmetry": "Eu", "allowed_in": "infrared", "gruneisen_parameter": 1.92, "slope_cm-1_per_GPa": 8.5, "kinetic_energy_and_motion": "O 95%; stretches Sc–O"}, {"frequency_cm-1": 450, "symmetry": "Eg", "allowed_in": "Raman", "gruneisen_parameter": 1.91, "slope_cm-1_per_GPa": 8.4, "kinetic_energy_and_motion": "O 95%; stretches Sc–O"}, {"frequency_cm-1": 597, "symmetry": "A2u", "allowed_in": "infrared", "gruneisen_parameter": 0.77, "slope_cm-1_per_GPa": 4.5, "kinetic_energy_and_motion": "O 83%, Sc 16%; stretches Sc–O"}, {"frequency_cm-1": 637, "symmetry": "A1g", "allowed_in": "Raman", "gruneisen_parameter": 0.52, "slope_cm-1_per_GPa": 3.2, "kinetic_energy_and_motion": "O 72%, Sc 27%; stretches Sc–O"}], "bulk_modulus_GPa": 102, "percent_change_of_axes_for_1_percent_of_volume": {"a": 0.31, "c": 0.39}}, "structure": {"cell": {"a": 4.149, "c": 21.417}, "sites": [["Ba", "2a", 0, 0, 0], ["Ba", "4e", 0, 0, 0.1817], ["Sc", "4e", 0, 0, 0.3971], ["O", "4e", 0, 0, 0.3058], ["O", "8g", 0, 0.5, 0.0856]], "relaxed_in": "r²SCAN", "starting_structure": "a calculated one, made by putting other elements into a structure from the Materials Project or the Crystallography Open Database and relaxing it with the learned potential PET-OMat"}, "ground_state": {"method": "r²SCAN", "program": "dft", "energy_above_hull_meV_per_atom": 0, "magnetic_order": "none"}, "notes_on_the_results": {"notes": ["A separate calculation of its harmonic spectrum, by frozen waves, found no imaginary mode at its own wavevectors."]}, "run_times": {"this_property": ["r²SCAN relaxation in a fixed cell, 5 runs (11 atoms, 243 k-points): from 6 s (2 steps) to 10 s (4 steps) on 16 vCPUs (AMD EPYC), summing to 40 s.", "r²SCAN DFPT Γ-point phonons with their ground state, 3 runs (11 atoms, 100 k-points): 11 to 18 s each on 16 vCPUs (AMD EPYC), summing to 46 s.", "Together these used 23 vCPU-minutes."]}}